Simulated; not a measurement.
{"formula": "LaPdCuAu", "space_group": "R3m", "property": "orbital make-up of the electronic states", "method": {"name": "r²SCAN, with Löwdin's projections of the states", "program": "our DFT code", "known_error": "In our tests on 61 crystals, our DFT code and VASP agreed within 0.05 eV on a centre and 1 point on a share nine times in ten, but another choice of orbitals often changes a share by 10 to 60% of itself, and typically moves a centre by 0.1 eV, or by 0.3 for an early metal's d and 0.7 for a metal's p."}, "notes": ["Our DFT code projects the states on free atoms' orbitals, made orthogonal by Löwdin's method, and our own script averages over energy, so counts and shares are approximate.", "A shell's centre is the mean energy of the middle 80% of its filled states, over all its element's atoms, and its marks are the means around their 10% and 90% points. Its count includes its share of the bonds, so a formally empty shell has one too.", "Energies are from the Fermi level, and states are counted down to −12 eV, or −17 for La 5d. A shell may have gaps between its marks, so its centre is a mean and needn't be a level. Weight in a distant band can pull a mark far out, and the centre too.", "Densities of states are of both spins, and are converged to about 5%, except beside narrow peaks and in dips. Those at the Fermi level are averaged over about 0.1 eV, so beside a steep edge they take in its tail.", "The rest of the states lies in shells that aren't named, such as most elements' outer s, or in no orbital, as between the atoms. Most metals' empty p shells aren't projected on, so their neighbours' counts and shares take in part of that weight.", "The d shell of La is wide enough to take in part of the neighbours' states, so its weight in the filled states and at the Fermi level can be too high.", "The f shell of La is empty in the free atom, so its count is mixed in from other states, and its weight in the filled states and at the Fermi level depends much on the projection.", "These states are calculated without spin–orbit coupling, which would split Au 5d."], "values": {"filled_shells": {"La 5d": {"electrons_per_atom": 2.1, "centre_eV": -2.63, "lower_mark_eV": -5.6, "upper_mark_eV": -0.4}, "La 4f": {"electrons_per_atom": 0.2, "centre_eV": -2.45, "lower_mark_eV": -5.3, "upper_mark_eV": -0.3}, "Pd 4d": {"electrons_per_atom": 9.4, "centre_eV": -2.99, "lower_mark_eV": -4.8, "upper_mark_eV": -1.7}, "Cu 3d": {"electrons_per_atom": 9.8, "centre_eV": -2.47, "lower_mark_eV": -3.9, "upper_mark_eV": -1.6}, "Au 5d": {"electrons_per_atom": 9.6, "centre_eV": -5.01, "lower_mark_eV": -5.6, "upper_mark_eV": -2.9}}, "states_at_the_fermi_level_per_eV_per_atom": 0.35, "mean_states_per_eV_per_atom_in_ranges_from_the_fermi_level": {"−1.5 to 0 eV": 0.51, "−0.3 to 0 eV": 0.41, "0 to 0.3 eV": 0.36, "0 to 1.5 eV": 0.65}, "shares_at_the_fermi_level_percent": {"La 5d": 40, "Pd 4d": 9, "Cu 3d": 7, "La 4f": 4, "Au 5d": 4, "the rest": 37}, "states_at_the_fermi_level_per_eV_per_atom_of_its_element": {"La 5d": 0.57, "La 4f": 0.057, "Pd 4d": 0.12, "Cu 3d": 0.093, "Au 5d": 0.053}}, "structure": {"cell": {"a": 4.394, "c": 14.956}, "sites": [["La", "3a", 0, 0, 0], ["Pd", "3a", 0, 0, 0.2122], ["Cu", "3a", 0, 0, 0.5108], ["Au", "3a", 0, 0, 0.7903]], "relaxed_in": "r²SCAN", "starting_structure": "a calculated one from the Alexandria database"}, "ground_state": {"method": "r²SCAN", "program": "our DFT code", "energy_above_hull_meV_per_atom": 71, "magnetic_order": "none"}, "notes_on_the_results": {"notes": ["Within 1.5 eV of the Fermi level the density of states, per eV and atom and averaged over about 0.1 eV, is highest (1.06) at +1.35 eV. Within 1.5 eV of the Fermi level it is lowest (0.34) at +0.05 eV."]}, "run_times": {"this_property": ["Our DFT code, r²SCAN single point with density of states (4 atoms, 10×10×10 k-mesh, 18×18×18 k-mesh for the density of states): 82 s on 4 vCPUs (Intel Xeon)."]}}